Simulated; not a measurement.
{"formula": "RhPd7Pt4", "space_group": "P-3m1", "property": "plasma frequency and Fermi velocity", "method": {"name": "r²SCAN", "program": "The DFT code and BoltzTraP2 26.3.1", "known_error": "In our tests on 28 metals, its plasma frequencies missed the measured ones by 13% in the median and were mostly too high, most of all in the magnets Fe and FeSn, at 1.7 and 2.6 times the measured."}, "notes": ["The sums over the Fermi surface are at 300 K, without spin–orbit coupling. The plasma frequency is Drude's, unscreened. All electrons are taken to have one mean free path λ, which isn't calculated. Correlations that make electrons heavier are left out.", "These are the figures of the magnetic order that is given, and can change much with that order.", "The remaining notes are on the crystal's structure and ground state.", "A non-collinear magnetic order, of which none was calculated, may be lower.", "The magnetic orders were compared without spin–orbit coupling, which is strong on Rh, and can change which is lowest.", "r²SCAN can give a metal moments that are too large, or that the real one lacks, and can choose the wrong order."], "caution": "Some of these results are doubtful; see the notes after them.", "values": {"plasma_frequency_eV": 6.47, "rms_fermi_velocity_1e5_m_per_s": 3.89, "resistivity_times_mean_free_path_1e-16_ohm_m2": 5.86, "lowest_plasma_frequency_eV": 5.03, "highest_plasma_frequency_eV": 7.08, "resistivity_times_mean_free_path_along_best_axis_1e-16_ohm_m2": 4.84, "resistivity_times_mean_free_path_along_worst_axis_1e-16_ohm_m2": 10.1, "spin_polarisation_of_current_percent": 6}, "structure": {"cell": {"a": 2.755, "c": 27.332}, "sites": [["Rh", "1a", 0, 0, 0], ["Pd", "1b", 0, 0, 0.5], ["Pd", "2c", 0, 0, 0.2496], ["Pd", "2d", "1/3", "2/3", 0.0807], ["Pd", "2d", "1/3", "2/3", 0.3323], ["Pt", "2d", "1/3", "2/3", 0.5837], ["Pt", "2d", "1/3", "2/3", 0.8347]], "relaxed_in": "r²SCAN", "starting_structure": "a calculated one from the Alexandria database"}, "ground_state": {"method": "r²SCAN", "program": "dft", "energy_above_hull_meV_per_atom": 19, "magnetic_order": "ferromagnetic", "kind_of_order_is_decided_in_this_method": false}, "notes_on_the_results": {"notes": ["The plasma frequency is 7.08 eV in the ab plane and 5.03 along c, with a root mean square of 6.47.", "The resistivity times λ is 4.84 × 10⁻¹⁶ Ω m² in the ab plane and 10.1 along c, with a harmonic mean of 5.86.", "The mean plasma frequency is 4.71 eV for the majority spin and 4.43 eV for the minority spin, which add in squares. In these sums the two spins have 0.59 and 0.99 states per eV and atom, with root-mean-square velocities of 4.63 and 3.36 × 10⁵ m/s. With one relaxation time, the current's spin polarisation is 6%, in favour of the majority spin.", "A check of the slopes at some points suggests that the interpolation makes the plasma frequency about 4% too low.", "The remaining notes are on the crystal's structure and ground state.", "The magnetic order is undecided, since the lowest states are too close to rank with confidence."]}, "run_times": {"this_property": ["r²SCAN single point with band energies, 48 runs (12 atoms, 648 k-points, spin-polarised): from 32 s (bands at 290 k-points) to 1.8 min (bands at 160 k-points) on 16 vCPUs, summing to 39 min.", "BoltzTraP2, band interpolation and Boltzmann transport, 5 runs (12 atoms): from 36 s (55 bands, 61 irreducible k-points) to 93 s (58 bands, 2,459 irreducible k-points) on 4 vCPUs (AMD EPYC), summing to 4.6 min.", "BoltzTraP2, band interpolation and Boltzmann transport (12 atoms, 58 bands, 6,389 irreducible k-points): 4.3 min on 32 vCPUs (Intel Xeon).", "Together these used 13 vCPU-hours."]}}